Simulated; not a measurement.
{"formula": "TlCaSbI6", "space_group": "P312", "property": "effective masses", "method": {"name": "r²SCAN+rVV10 without spin–orbit coupling or phonons, as the bare bands' conductivity masses, averaged over each edge's carriers at 300 K", "program": "Our DFT code and BoltzTraP2 26.3.1", "known_error": "Without spin–orbit coupling, masses in compounds of Tl, Pb, Bi, Po or At can be far off, and in our tests on two lead chalcogenides were about four times the measured ones or more."}, "notes": ["A carrier's mass is the harmonic mean over directions.", "The distance to the next band is the least at one k-point, among the states within 0.1 eV of the edge.", "Spin–orbit coupling on its heavy atoms can change the masses markedly.", "Coordinates of k are in the reciprocal axes of the conventional cell.", "The remaining notes are on the crystal's structure and ground state.", "Without spin–orbit coupling, the gap in r²SCAN+rVV10 of a halide of Tl or Pb is typically about 10% too narrow.", "With spin–orbit coupling a gap in r²SCAN+rVV10 is usually too narrow, so it needn't be nearer the real one than the gap without."], "caution": "Some of these results are doubtful; see the notes after them.", "values": {"electron_mass_mₑ": 0.7, "electron_masses_by_direction_mₑ": {"in the ab plane": 0.93, "along c": 0.47}, "electron_density_of_states_mass_mₑ": 3.3, "effective_density_of_conduction_states_at_300_K_per_cm3": 1.5e+20, "conduction_bottom_at": "near k = (0.1, 0.1, 0.38)", "distance_to_the_next_conduction_band_eV": 0.0, "hole_mass_mₑ": 1.2, "hole_masses_by_direction_mₑ": {"in the ab plane": 1.0, "along c": 1.9}, "hole_density_of_states_mass_mₑ": 1.3, "effective_density_of_valence_states_at_300_K_per_cm3": 3.8e+19, "valence_top_at": "Γ", "distance_to_the_next_valence_band_eV": 0.61}, "structure": {"cell": {"a": 7.833, "c": 7.374}, "sites": [["Tl", "1a", 0, 0, 0], ["Ca", "1d", "1/3", "2/3", 0.5], ["Sb", "1f", "2/3", "1/3", 0.5], ["I", "6l", 0.3669, 0.0083, 0.7414]], "relaxed_in": "r²SCAN+rVV10", "starting_structure": "a calculated one from the Alexandria database"}, "ground_state": {"method": "r²SCAN+rVV10", "program": "our DFT code", "energy_above_hull_meV_per_atom": 38, "magnetic_order": "none"}, "repeats": [{"of": "a calculation of effective masses", "report": ["Carrier masses, on the structure that our DFT code relaxed, by BoltzTraP2 on VASP's bands in r²SCAN+rVV10 without spin–orbit coupling, whose gap is 2.17 eV. They are averaged over the carriers in all of a band edge's valleys at 300 K, with one relaxation time. Below, k is in the reciprocal axes of the conventional cell.", "Electrons, whose edge lies at a point near k = (0.1, 0.1, 0.38): 0.93 mₑ in the ab plane and 0.47 along c, with a harmonic mean of 0.70. Their density-of-states mass, with all bands and valleys, is 3.27 mₑ. At the edge's own wavevector, the next band lies 0.37 eV higher. Among the states within 0.1 eV of the edge, that vertical distance falls to zero.", "Holes, whose edge lies at Γ: 1.04 mₑ in the ab plane and 1.91 along c, with a harmonic mean of 1.22. Their density-of-states mass, with all bands and valleys, is 1.32 mₑ. At the edge's own wavevector, the next band lies 0.71 eV lower. Among the states within 0.1 eV of the edge, that vertical distance falls to about 0.60 eV.", "Each run chooses its own uniform k-mesh, which here has 150 points, so part of any difference from another run may be the mesh's."], "run_times": {"this_calculation": ["BoltzTraP2, band interpolation and Boltzmann transport (9 atoms, 4 bands, 655 irreducible k-points): 12 s on 4 vCPUs (Intel Xeon)."]}}], "notes_on_the_results": {"notes": ["With spin–orbit coupling the valence top is at a point near k = (0, 0, 0.17), so the holes' masses may differ from these."]}, "run_times": {"this_property": ["Our DFT code, r²SCAN+rVV10 single point with band energies, 2 runs (9 atoms, 3×3×3 k-mesh): 20 s (bands at 1 k-point) and 28 s (bands at 24 k-points) on 4 vCPUs (Intel Xeon).", "Our DFT code, r²SCAN+rVV10 single point with band energies, 5 runs (9 atoms, 3×3×3 k-mesh): from 11 s (bands at 255 k-points) to 33 s (bands at 320 k-points) on 16 vCPUs, summing to 2.1 min.", "BoltzTraP2, band interpolation and Boltzmann transport (9 atoms, 4 bands, 655 irreducible k-points): 10 s on 4 vCPUs (Intel Xeon).", "Together these used 37 vCPU-minutes."]}}